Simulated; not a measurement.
{"formula": "Sc8CuTe3", "space_group": "Pm", "property": "relaxed structure and formation energy", "method": {"name": "r²SCAN", "program": "dft", "known_error": "On compounds other than oxides and halides in our tests, it missed measured formation enthalpies by 0.06 eV per atom and volumes by 1.6% on average. Its competing phases and elements may have used any of our builds. Put on one zero, their energies agreed within 0.13 meV per atom in nine of ten, but about one magnetic run in fifty ended in another state."}, "notes": ["A learned potential took the relaxation's first steps, and DFT finished it. No distortion of lower symmetry was looked for, except any that an order of spins or orbitals brings, so the crystal may be unstable against one.", "The values with spin–orbit coupling rest on a further run, with no atom moved and the spins started along c. All the others leave it out.", "The hull is built from a list of measured and predicted phases of these elements, in the same method. Most of those were relaxed by a learned potential and then loosely by DFT, which in a few left the potential's cell as it was.", "In our tests the cohesive energies of 22 transition metals missed by 0.4 eV per atom on average, and a compound carries its elements' errors in proportion.", "The states at the Fermi level are averaged over about 0.1 eV.", "A label such as Sc1 counts that element's sites, in the structure's order.", "The formation energy is relative to hcp Sc (ferromagnetic in r²SCAN, unlike the real metal; the moments lower that metal by about 40 meV per Sc atom), fcc Cu and trigonal Te.", "Our list of phases has no other structure of this formula, so none was compared.", "The relaxed crystal is itself among the listed phases, one from the Materials Project."], "caution": "Some of these results are doubtful; see the notes after them.", "structure": {"cell": {"a": 10.73, "b": 3.854, "c": 20.099, "beta": 90.28}, "sites": [["Sc", "1a", 0, 0, 0], ["Sc", "1a", 0.0082, 0, 0.5018], ["Sc", "1a", 0.1463, 0, 0.2382], ["Sc", "1a", 0.2903, 0, 0.8867], ["Sc", "1a", 0.3181, 0, 0.0929], ["Sc", "1a", 0.3774, 0, 0.7097], ["Sc", "1a", 0.4188, 0, 0.3407], ["Sc", "1a", 0.5684, 0, 0.8395], ["Sc", "1a", 0.65, 0, 0.1965], ["Sc", "1a", 0.6887, 0, 0.5952], ["Sc", "1a", 0.7267, 0, 0.3951], ["Sc", "1a", 0.8652, 0, 0.7361], ["Sc", "1b", 0.0737, 0.5, 0.1232], ["Sc", "1b", 0.1321, 0.5, 0.7541], ["Sc", "1b", 0.1902, 0.5, 0.3694], ["Sc", "1b", 0.2186, 0.5, 0.5772], ["Sc", "1b", 0.3643, 0.5, 0.2233], ["Sc", "1b", 0.4987, 0.5, 0.9606], ["Sc", "1b", 0.5074, 0.5, 0.463], ["Sc", "1b", 0.6431, 0.5, 0.7278], ["Sc", "1b", 0.7931, 0.5, 0.0746], ["Sc", "1b", 0.819, 0.5, 0.8691], ["Sc", "1b", 0.8847, 0.5, 0.2533], ["Sc", "1b", 0.9419, 0.5, 0.6244], ["Cu", "1a", 0.1136, 0, 0.6551], ["Cu", "1a", 0.901, 0, 0.1525], ["Cu", "1b", 0.3968, 0.5, 0.8093], ["Te", "1a", 0.0254, 0, 0.8552], ["Te", "1a", 0.2896, 0, 0.4695], ["Te", "1a", 0.7164, 0, 0.9672], ["Te", "1a", 0.9819, 0, 0.3556], ["Te", "1b", 0.2164, 0.5, 0.9946], ["Te", "1b", 0.483, 0.5, 0.6083], ["Te", "1b", 0.5258, 0.5, 0.1054], ["Te", "1b", 0.6153, 0.5, 0.3051], ["Te", "1b", 0.7931, 0.5, 0.498]], "relaxed_in": "r²SCAN", "before_relaxation": {"source": "a calculated one from the Materials Project", "space_group": "Pm", "cell": {"a": 10.747, "b": 3.852, "c": 20.205, "beta": 90.04}, "sites": [["Sc", "1a", 0, 0, 0], ["Sc", "1a", 0.0031, 0, 0.5005], ["Sc", "1a", 0.1414, 0, 0.2381], ["Sc", "1a", 0.2925, 0, 0.8846], ["Sc", "1a", 0.3165, 0, 0.0922], ["Sc", "1a", 0.3722, 0, 0.7064], ["Sc", "1a", 0.4106, 0, 0.3386], ["Sc", "1a", 0.5739, 0, 0.8377], ["Sc", "1a", 0.6427, 0, 0.1961], ["Sc", "1a", 0.6838, 0, 0.5927], ["Sc", "1a", 0.7226, 0, 0.3927], ["Sc", "1a", 0.8622, 0, 0.7373], ["Sc", "1b", 0.0745, 0.5, 0.1229], ["Sc", "1b", 0.1308, 0.5, 0.7535], ["Sc", "1b", 0.1846, 0.5, 0.3686], ["Sc", "1b", 0.2119, 0.5, 0.5758], ["Sc", "1b", 0.3594, 0.5, 0.2209], ["Sc", "1b", 0.5008, 0.5, 0.9591], ["Sc", "1b", 0.503, 0.5, 0.4599], ["Sc", "1b", 0.642, 0.5, 0.7231], ["Sc", "1b", 0.7917, 0.5, 0.0754], ["Sc", "1b", 0.8182, 0.5, 0.8686], ["Sc", "1b", 0.8782, 0.5, 0.254], ["Sc", "1b", 0.9312, 0.5, 0.6235], ["Cu", "1a", 0.1079, 0, 0.6541], ["Cu", "1a", 0.8991, 0, 0.1537], ["Cu", "1b", 0.3963, 0.5, 0.8061], ["Te", "1a", 0.026, 0, 0.8554], ["Te", "1a", 0.2849, 0, 0.4686], ["Te", "1a", 0.7175, 0, 0.9677], ["Te", "1a", 0.9762, 0, 0.3553], ["Te", "1b", 0.217, 0.5, 0.993], ["Te", "1b", 0.4775, 0.5, 0.6052], ["Te", "1b", 0.5237, 0.5, 0.1037], ["Te", "1b", 0.6068, 0.5, 0.3042], ["Te", "1b", 0.7886, 0.5, 0.495]]}}, "values": {"formation_energy_eV_per_atom": -0.736, "energy_above_hull_meV_per_atom": 10, "cohesive_energy_eV_per_atom": 4.31, "band_gap_eV": 0.0, "states_at_fermi_level_per_eV_per_atom": 0.84, "unenhanced_sommerfeld_coefficient_mJ_per_K2_per_mol_of_atoms": 1.98, "density_g_per_cm3": 4.83, "volume_Å3_per_atom": 23.09, "magnetic_order": "ferrimagnetic", "kind_of_order_is_decided_in_this_method": false, "net_moment_μB_per_formula_unit": 0.0, "formation_energy_with_spin_orbit_eV_per_atom": -0.731, "band_gap_with_spin_orbit_eV": 0.0, "states_at_fermi_level_with_spin_orbit_per_eV_per_atom": 0.84, "dimensions_of_bonding": 3, "is_polar": true, "nearest_neighbours_Å": {"Sc–Cu": 2.73, "Sc–Te": 2.85}, "neighbours": {"Sc1 and Sc18": "4 Te at 2.92 to 3.11 Å, 4 Sc at 3.20 to 3.30 Å and 1 Cu at 3.23 to 3.25 Å", "Sc2": "4 Te (1 at 2.95, 2 at 3.01 and 1 at 3.09 Å), 5 Sc (2 at 3.21, 2 at 3.33 and 1 at 3.70 Å) and 1 Cu at 3.28 Å", "Sc3": "1 Te at 2.95 Å, 10 Sc at 3.05 to 3.57 Å and 1 Cu at 3.14 Å", "Sc4 and Sc16": "2 Cu at 2.73 Å, 3 Te at 2.90 to 3.01 Å and 6 Sc at 3.12 to 3.70 Å", "Sc5, Sc10, Sc15 and Sc22": "4 Te at 2.94 to 2.98 Å and 5 Sc at 3.17 to 3.49 Å", "Sc6 and Sc14": "3 Cu at 2.78 to 3.04 Å, 2 Te at 3.03 Å and 8 Sc at 3.30 to 3.70 Å", "Sc7": "3 Te (1 at 2.94 and 2 at 2.95 Å) and 8 Sc at 3.10 to 3.57 Å", "Sc8, Sc13 and Sc24": "2 Cu at 2.73 to 2.74 Å, 1 Te at 2.99 to 3.01 Å and 8 Sc at 3.07 to 3.38 Å", "Sc9": "1 Cu at 2.84 Å, 4 Te (2 at 2.94 and 2 at 2.97 Å) and 6 Sc (2 at 3.37, 2 at 3.48 and 2 at 3.66 Å)", "Sc11": "5 Te (1 at 2.85, 2 at 2.90 and 2 at 2.91 Å) and 4 Sc (2 at 3.34, 1 at 3.47 and 1 at 3.70 Å)", "Sc12 and Sc20": "1 Te at 2.94 to 2.95 Å, 9 Sc at 3.07 to 3.47 Å and 1 Cu at 3.12 to 3.13 Å", "Sc17": "2 Te at 2.94 and 3.15 Å and 10 Sc at 3.05 to 3.70 Å", "Sc19": "5 Te at 2.93 to 3.38 Å and 4 Sc (2 at 3.26 and 2 at 3.34 Å)", "Sc21 and Sc23": "2 Cu at 2.74 to 2.80 Å, 3 Te at 2.94 to 3.08 Å and 5 Sc at 3.16 to 3.48 Å", "Cu1, Cu2 and Cu3": "9 Sc at 2.73 to 3.28 Å", "Te1, Te4, Te6 and Te7": "7 Sc at 2.85 to 3.03 Å", "Te2, Te3 and Te5": "8 Sc at 2.94 to 3.11 Å", "Te8": "9 Sc at 2.90 to 3.38 Å", "Te9": "8 Sc at 2.91 to 3.14 Å"}, "shortest_distances_of_other_pairs_Å": {"Cu–Cu": 3.85}, "lowest_mixture_of_other_formulas": [{"formula": "Sc6CuTe2", "space_group": "P-62m", "share_of_atoms": 0.75, "formation_energy_eV_per_atom": -0.686, "structure_is_from": "OQMD"}, {"formula": "Sc2Te", "space_group": "Pnma", "share_of_atoms": 0.25, "formation_energy_eV_per_atom": -0.924, "structure_is_from": "the Materials Project"}], "energy_above_that_mixture_meV_per_atom": 10}, "notes_on_the_results": {"notes": ["Through its 1 to 5 Te, each Sc shares a face with 0 to 1 Sc, edges with 0 to 9 Sc, and corners with 6 to 18 Sc (Sc–Te–Sc 61 to 148°). That count leaves out Cu.", "The magnetic order is undecided, since the lowest states are too close to rank with confidence. DFT often gives a metal weak moments that the real one lacks, so this one's may not be real."]}, "run_times": {"relaxation_and_ground_state": ["The learned potential PET-MAD, first guess at the structure, which DFT may not use (36 atoms): 22 s on 4 vCPUs (AMD EPYC).", "r²SCAN single point, 17 runs: from 51 s (36 atoms, 40 k-points, light settings) to 44 min (72 atoms, 20 k-points, spin-polarised, light settings) on 16 vCPUs (Intel Xeon), summing to 2.2 h.", "r²SCAN relaxation (36 atoms, 48 k-points, spin-polarised, 7 steps): 33 min on 16 vCPUs (Intel Xeon).", "r²SCAN single point with band energies (36 atoms, 120 k-points, bands at 91 k-points, spin-polarised): 16 min on 16 vCPUs (Intel Xeon).", "r²SCAN single point with density of states (36 atoms, 24 k-points, 192-point k-mesh for the density of states, spin-polarised): 4.7 min on 16 vCPUs (Intel Xeon).", "r²SCAN+SOC single point with density of states (36 atoms, 24 k-points, 192-point k-mesh for the density of states): 34 min on 16 vCPUs (Intel Xeon).", "Together these used 58 vCPU-hours."]}}